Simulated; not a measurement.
{"formula": "Rb3TbSc2Se6", "space_group": "C2/m", "property": "electric field gradients and quadrupole couplings", "method": {"name": "r²SCAN+rVV10", "program": "our DFT code", "known_error": "In our tests on 74 crystals, 83 quadrupole couplings of various elements lay typically 10% from the measured ones, and within 25% four times in five, though small ones can be far off."}, "notes": ["The gradients are for atoms at rest. Vzz is the tensor's principal value of largest size. A coupling is the size of eQVzz/h, for the isotope's tabulated quadrupole moment Q (Stone, IAEA, INDC(NDS)-0833, 2021). A site's number counts its element's sites in the structure's order.", "Any hyperfine field from the 4f moments of Tb is left out.", "The remaining notes are on the crystal's structure and ground state.", "Tb is calculated as trivalent, with its 4f electrons held in the core, so their moment and levels are left out. Its PAW file is pslibrary's, regenerated with an added f projector that was set by agreement with VASP.", "The gap in r²SCAN+rVV10 is typically 20 to 30% too narrow, by our tests."], "values": {"sites": {"Rb1": {"Vzz_1e21_V_per_m2": -6.87, "asymmetry": 0.03, "isotope": "87Rb", "quadrupole_coupling_size_MHz": 22.2, "highest_NQR_line_MHz": 11.1}, "Rb2": {"Vzz_1e21_V_per_m2": -6.75, "asymmetry": 0.01, "isotope": "87Rb", "quadrupole_coupling_size_MHz": 21.8, "highest_NQR_line_MHz": 10.9}, "Tb": {"Vzz_1e21_V_per_m2": null}, "Sc": {"Vzz_1e21_V_per_m2": 0.24, "asymmetry": 0.26, "Vzz_axis": "at 50° to its shortest bond (to Se)", "isotope": "45Sc", "quadrupole_coupling_size_MHz": 1.28, "highest_NQR_line_MHz": 0.273}, "Se1": {"Vzz_1e21_V_per_m2": -3.03, "asymmetry": 0.41}, "Se2": {"Vzz_1e21_V_per_m2": -3.0, "asymmetry": 0.33}}}, "structure": {"cell": {"a": 7.047, "b": 12.203, "c": 8.209, "beta": 106.65}, "sites": [["Rb", "2a", 0, 0, 0], ["Rb", "4g", 0, 0.3368, 0], ["Tb", "2d", 0, 0.5, 0.5], ["Sc", "4h", 0, 0.167, 0.5], ["Se", "4i", 0.2174, 0, 0.6902], ["Se", "8j", 0.2369, 0.327, 0.6917]], "relaxed_in": "r²SCAN+rVV10", "starting_structure": "a calculated one from the Alexandria database"}, "ground_state": {"method": "r²SCAN+rVV10", "program": "our DFT code", "energy_above_hull_meV_per_atom": 7, "magnetic_order_without_4f_moments": "none"}, "notes_on_the_results": {"notes": ["In 10²¹ V/m², Vzz comes out as +3.69 (asymmetry 0.11) at Tb. That isn't given as a value, since the 4f electrons are frozen as a round shell, which leaves out their own gradient."]}, "run_times": {"this_property": ["Our DFT code, r²SCAN+rVV10 single point with electric field gradients (12 atoms, 108 k-points): 10 s on 16 vCPUs (Intel Xeon)."]}}